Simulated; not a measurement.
{"material": "amorphous SiO₂/largely crystalline HfO₂ with an oxide layer of 75% Mg and 25% Y", "family": "dipole layers between amorphous silica and largely crystalline hafnia", "design": {"dopant": "Mg", "codopant": "Y", "share": 25}, "added_cations_1e14_per_cm2": {"Mg": 5.44, "Y": 1.81}, "method": "Learned potentials made this structure. NEP89 quenched the two films, and PET-MAD relaxed them, and then, with every mass set to 25 u, melted the middle of the stack at 5000 K, held it at 3200 K for 4.5 ps, cooled it to 1400 K in 9 ps and then to 100 K, and relaxed it. r²SCAN at 500 eV (PAW, Γ point, dipole correction) then relaxed it for up to 12 steps, towards 0.12 eV/Å. Atoms tagged 0 stayed where the potentials put them, and those tagged 2 moved as one body. The undoped stacks' and crystalline oxides' values were calculated beforehand in the DFT code, with the same PAW files. A threshold shift is the vacuum step of a blank, which is the same stack with a layer of HfO₂, less this stack's.", "check_against_measurements": "This method missed its check: for six elements, differences between mean shifts were 0.32 V off, where 0.25 was allowed and predicting no change gives 0.44. That supports a large change's direction, and not its size. The other quantities are unchecked. Measured with Y alone, in other stacks: −0.14 V for 0.1 nm of its oxide, and −0.22 V for 0.7 nm (Zheng et al., IEEE Transactions on Electron Devices, 2022).", "limits": "There is no silicon channel, gate metal or fixed charge, and the layer was put at the interface by hand. The potentials have no explicit long-range electrostatics. PET-MAD's energies favour large dipoles more than r²SCAN's do, so it probably exaggerates differences between layers. The slab's free faces can set its gap. The melt's height is fixed by an assumed volume for each oxide, which the added thickness mostly repeats.", "note": "This is one small glass. Its step scatters from glass to glass by 0.6 to 1.2 V, depending on the layer, so only the mean of many is a prediction. A state's shares are as the DFT code divides it among the atoms, and another division would give other shares.", "zero_of_the_shifts": "The blank only adds HfO₂ to HfO₂, which should shift nothing, yet its vacuum step lies 0.26 ± 0.05 V from that of the stack with no layer, for an unknown cause. So the zero of these shifts is unsure by about that much, and those from the blank were mostly more negative than the measured ones.", "threshold_shift_of_all_cells_V": {"mean": -0.3, "standard_error": 0.068, "cells": 128, "mean_from_the_stack_with_no_layer": -0.035}, "r2SCAN": {"vacuum_step_hafnia_less_silica_eV": -1.478, "slab_gap_eV": 4.074, "highest_filled_state_shares": {"O": 0.95, "Si": 0.04, "Hf": 0.0, "Mg": 0.01, "Y": 0.0}, "lowest_empty_state_shares": {"O": 0.39, "Si": 0.0, "Hf": 0.61, "Mg": 0.0, "Y": 0.0}, "threshold_shift_V": 0.682, "largest_force_left_eV_per_angstrom": 0.115, "dopants": {"Mg": {"effective_coordination_number": 4.23, "oxygen_bond_angstrom": 2.016, "share_of_its_oxygens_on_Si": 0.68, "share_of_its_oxygens_on_Hf": 0.42}, "Y": {"effective_coordination_number": 5.74, "oxygen_bond_angstrom": 2.248, "share_of_its_oxygens_on_Si": 0.0, "share_of_its_oxygens_on_Hf": 0.91}}, "Si_O_Si_bridges": 42, "oxygens_on_one_Si": 12, "O_O_bonds": 0}, "structure_from_the_learned_potentials": {"cell_angstrom": [10.5, 10.5, 28.0], "elements": "O Si O O Si O O O Si O O O Si Si O O Si O O Si Si Si O O O O O O O Si Si O O Si O Si Si O Si O O O O O O O Si O O Si O Si O Si O Si O O O Si O O O Si O O Si Si O O O O O O Hf O O Hf O Hf O Hf O O Hf O O O O O O Hf O O Hf Hf O O Hf O Hf O O O O O O Hf Hf Hf O Hf O Hf Hf O Hf O O O O Hf O O O Hf Hf O O Hf O O O Hf O O Hf O O O Hf O O O O Mg O O Mg O O Y Mg O Mg Mg Mg Y O O O", "tags": "11101001111001111000000001101101110011010000100011111010011010010000101122212222121121212211212111112211211111222112112211221221122212111222122111111111111111111", "positions_angstrom": [[3.052, 9.489, 11.633], [9.643, 9.958, 11.919], [5.985, 6.202, 9.033], [5.727, 4.44, 7.272], [6.704, 6.446, 13.735], [9.86, 3.636, 5.872], [4.069, 10.345, 7.611], [7.64, 7.858, 10.468], [9.526, 1.668, 14.173], [6.988, 3.965, 9.716], [8.44, 9.047, 12.667], [3.89, 1.062, 5.268], [5.192, 7.603, 6.056], [5.978, 0.992, 10.902], [1.113, 5.314, 10.328], [3.253, 5.727, 8.997], [1.728, 6.267, 9.174], [2.062, 2.992, 5.621], [9.553, 6.292, 6.03], [6.739, 4.906, 8.43], [4.602, 10.347, 6.066], [10.162, 10.208, 6.498], [0.714, 2.523, 7.808], [4.682, 3.587, 5.184], [3.867, 2.398, 7.527], [0.408, 9.174, 12.51], [2.07, 1.192, 12.473], [0.279, 1.008, 5.701], [8.837, 2.25, 9.022], [8.52, 8.691, 9.341], [3.622, 2.554, 5.907], [1.776, 7.774, 9.858], [1.966, 4.057, 12.527], [7.091, 8.648, 11.788], [6.201, 0.14, 6.233], [4.479, 6.776, 8.9], [2.945, 8.032, 10.964], [0.515, 1.459, 10.234], [4.22, 1.172, 8.553], [3.125, 0.974, 9.772], [7.399, 4.626, 5.296], [4.439, 8.884, 5.358], [8.222, 4.952, 7.743], [5.248, 6.187, 5.262], [5.642, 1.23, 9.315], [1.017, 6.368, 7.738], [5.783, 4.693, 5.68], [9.318, 7.638, 8.366], [0.029, 0.677, 15.013], [1.509, 5.477, 11.914], [8.223, 6.151, 13.332], [3.146, 0.652, 11.384], [9.527, 0.945, 12.632], [8.778, 4.847, 6.197], [6.37, 9.962, 11.256], [7.301, 9.563, 6.736], [8.658, 9.953, 5.957], [10.356, 3.06, 13.816], [2.708, 6.725, 12.04], [10.303, 7.266, 7.122], [7.238, 1.921, 11.224], [10.142, 0.188, 8.052], [4.367, 7.405, 7.427], [8.137, 2.959, 10.307], [7.586, 9.566, 8.338], [0.325, 8.695, 6.468], [10.347, 1.604, 8.82], [0.586, 2.57, 6.193], [9.233, 3.588, 11.304], [6.732, 8.081, 6.333], [9.346, 9.709, 10.342], [4.342, 7.795, 10.164], [8.722, 9.48, 20.801], [5.223, 6.758, 21.001], [1.723, 8.232, 22.386], [6.935, 7.951, 19.102], [3.464, 1.836, 22.81], [10.469, 0.395, 21.28], [5.216, 4.228, 20.804], [10.469, 5.644, 21.287], [6.963, 5.058, 19.123], [5.225, 8.231, 22.391], [3.488, 5.335, 19.153], [8.6, 5.354, 17.123], [6.97, 0.394, 21.288], [5.421, 7.93, 17.138], [6.968, 1.833, 22.815], [8.956, 0.072, 17.114], [10.473, 9.527, 22.754], [1.72, 6.757, 20.998], [0.124, 8.323, 18.414], [8.872, 4.127, 18.708], [1.719, 1.508, 20.994], [3.871, 7.843, 14.872], [8.717, 2.98, 22.391], [1.733, 9.483, 18.725], [3.637, 0.199, 19.136], [7.118, 10.065, 15.303], [7.162, 1.153, 16.712], [10.314, 8.038, 15.12], [1.717, 2.979, 22.388], [6.976, 9.527, 22.764], [8.176, 1.927, 14.994], [3.197, 2.023, 15.319], [3.472, 7.087, 22.81], [5.534, 5.44, 13.476], [0.978, 3.161, 16.543], [5.045, 4.042, 18.636], [10.45, 1.534, 17.459], [1.931, 3.428, 14.745], [10.469, 1.832, 22.811], [3.47, 5.644, 21.285], [8.722, 6.758, 21.0], [3.652, 1.392, 17.142], [1.64, 4.29, 18.586], [8.719, 1.51, 20.998], [5.579, 8.767, 15.348], [3.245, 8.266, 18.322], [3.475, 9.53, 22.762], [10.474, 7.085, 22.815], [0.112, 2.915, 18.924], [8.684, 9.246, 18.689], [5.228, 9.478, 20.805], [5.22, 1.506, 21.001], [3.251, 2.969, 18.336], [8.724, 8.231, 22.388], [6.97, 5.643, 21.289], [10.402, 5.429, 19.177], [5.022, 10.369, 16.774], [3.47, 0.394, 21.284], [6.96, 4.276, 22.765], [1.726, 9.479, 20.801], [1.766, 0.431, 17.284], [5.217, 2.982, 22.39], [6.924, 0.063, 18.827], [10.422, 0.24, 19.183], [5.197, 9.272, 18.681], [8.711, 4.23, 20.807], [6.974, 7.084, 22.816], [1.717, 4.228, 20.804], [6.977, 6.572, 17.529], [10.462, 4.276, 22.761], [3.466, 4.279, 22.762], [2.853, 5.096, 15.006], [0.242, 5.958, 12.743], [3.803, 6.197, 13.7], [8.385, 8.038, 17.081], [4.635, 1.205, 11.797], [8.969, 9.354, 15.56], [8.469, 2.467, 17.641], [5.318, 5.308, 17.156], [10.275, 6.792, 16.863], [9.845, 7.54, 13.331], [5.603, 2.37, 17.455], [1.353, 10.333, 13.739], [9.289, 4.628, 12.897], [0.569, 2.519, 11.783], [3.533, 6.564, 16.788], [6.727, 7.061, 15.27], [6.202, 7.892, 12.921], [1.622, 5.76, 17.262]]}, "structure_after_r2SCAN": {"cell_angstrom": [10.5, 10.5, 28.0], "elements": "O Si O O Si O O O Si O O O Si Si O O Si O O Si Si Si O O O O O O O Si Si O O Si O Si Si O Si O O O O O O O Si O O Si O Si O Si O Si O O O Si O O O Si O O Si Si O O O O O O Hf O O Hf O Hf O Hf O O Hf O O O O O O Hf O O Hf Hf O O Hf O Hf O O O O O O Hf Hf Hf O Hf O Hf Hf O Hf O O O O Hf O O O Hf Hf O O Hf O O O Hf O O Hf O O O Hf O O O O Mg O O Mg O O Y Mg O Mg Mg Mg Y O O O", "tags": "11101001111001111000000001101101110011010000100011111010011010010000101122212222121121212211212111112211211111222112112211221221122212111222122111111111111111111", "positions_angstrom": [[3.159, 9.511, 11.649], [9.784, 10.069, 11.724], [5.985, 6.202, 9.03], [5.727, 4.44, 7.272], [6.874, 6.472, 13.426], [9.86, 3.636, 5.872], [4.069, 10.345, 7.611], [7.687, 7.88, 10.453], [9.59, 1.762, 13.946], [6.989, 3.978, 9.714], [8.59, 9.168, 12.568], [3.89, 1.062, 5.268], [5.192, 7.603, 6.056], [6.004, 1.07, 10.885], [1.016, 5.473, 10.312], [3.237, 5.75, 9.038], [1.73, 6.352, 9.164], [2.062, 2.992, 5.621], [9.553, 6.292, 6.03], [6.739, 4.906, 8.43], [4.602, 10.347, 6.066], [10.162, 10.208, 6.498], [0.714, 2.523, 7.808], [4.682, 3.587, 5.184], [3.867, 2.398, 7.527], [0.544, 9.228, 12.218], [2.098, 1.197, 12.519], [0.279, 1.008, 5.701], [8.847, 2.248, 9.027], [8.526, 8.694, 9.301], [3.622, 2.554, 5.907], [1.832, 7.877, 9.79], [2.085, 4.019, 12.236], [7.218, 8.779, 11.723], [6.201, 0.14, 6.233], [4.479, 6.776, 8.9], [2.999, 8.097, 10.909], [0.535, 1.383, 10.217], [4.22, 1.172, 8.553], [3.155, 0.986, 9.803], [7.399, 4.626, 5.296], [4.439, 8.884, 5.358], [8.222, 4.952, 7.743], [5.248, 6.187, 5.262], [5.646, 1.287, 9.303], [1.017, 6.368, 7.738], [5.783, 4.693, 5.68], [9.318, 7.638, 8.366], [0.043, 0.776, 14.833], [1.597, 5.498, 11.84], [8.42, 6.308, 13.052], [3.188, 0.676, 11.424], [9.616, 1.026, 12.447], [8.778, 4.847, 6.197], [6.445, 10.045, 11.179], [7.301, 9.563, 6.736], [8.658, 9.953, 5.957], [10.472, 3.12, 13.644], [2.785, 6.732, 11.916], [10.303, 7.266, 7.122], [7.26, 1.992, 11.233], [10.142, 0.188, 8.052], [4.367, 7.405, 7.427], [8.157, 3.0, 10.292], [7.586, 9.566, 8.338], [0.325, 8.695, 6.468], [10.347, 1.604, 8.82], [0.586, 2.57, 6.193], [9.293, 3.647, 11.226], [6.732, 8.081, 6.333], [9.343, 9.759, 10.218], [4.391, 7.85, 10.118], [8.88, 9.459, 20.367], [5.381, 6.736, 20.566], [1.882, 8.211, 21.952], [7.136, 7.924, 18.68], [3.623, 1.815, 22.376], [10.627, 0.374, 20.846], [5.374, 4.207, 20.37], [10.628, 5.623, 20.853], [7.139, 5.04, 18.699], [5.383, 8.21, 21.956], [3.644, 5.33, 18.692], [8.811, 5.356, 16.679], [7.129, 0.372, 20.853], [5.571, 7.883, 16.78], [7.126, 1.812, 22.381], [9.053, 0.056, 16.766], [10.631, 9.506, 22.319], [1.879, 6.736, 20.564], [0.256, 8.287, 18.02], [9.044, 4.124, 18.276], [1.877, 1.487, 20.56], [3.994, 7.764, 14.549], [8.875, 2.959, 21.957], [1.883, 9.434, 18.304], [3.758, 0.163, 18.729], [7.208, 10.06, 14.976], [7.276, 1.154, 16.358], [10.665, 8.355, 14.763], [1.875, 2.958, 21.953], [7.134, 9.506, 22.329], [8.188, 2.012, 14.659], [3.475, 1.943, 14.97], [3.63, 7.066, 22.376], [5.787, 5.439, 12.997], [1.268, 3.078, 16.215], [5.207, 4.011, 18.231], [10.599, 1.479, 17.081], [2.183, 3.292, 14.387], [10.627, 1.812, 22.377], [3.628, 5.623, 20.851], [8.88, 6.737, 20.565], [3.784, 1.353, 16.808], [1.791, 4.251, 18.134], [8.878, 1.489, 20.564], [5.677, 8.746, 14.991], [3.393, 8.221, 17.948], [3.633, 9.509, 22.327], [10.632, 7.064, 22.38], [0.261, 2.906, 18.512], [8.815, 9.19, 18.27], [5.386, 9.457, 20.371], [5.379, 1.485, 20.567], [3.417, 2.938, 17.999], [8.882, 8.21, 21.954], [7.128, 5.622, 20.854], [10.573, 5.423, 18.742], [5.106, 10.305, 16.41], [3.628, 0.373, 20.85], [7.118, 4.255, 22.33], [1.885, 9.458, 20.366], [1.915, 0.332, 16.823], [5.375, 2.96, 21.955], [7.051, 0.041, 18.442], [10.609, 0.218, 18.76], [5.34, 9.238, 18.275], [8.869, 4.209, 20.372], [7.132, 7.062, 22.381], [1.875, 4.207, 20.37], [7.15, 6.531, 17.102], [10.62, 4.254, 22.327], [3.624, 4.258, 22.328], [3.147, 4.926, 14.665], [0.448, 5.933, 12.851], [4.041, 6.091, 13.398], [8.558, 8.016, 16.608], [4.68, 1.246, 11.818], [9.062, 9.408, 15.173], [8.629, 2.452, 17.25], [5.506, 5.244, 16.739], [10.47, 6.836, 16.421], [10.05, 7.626, 13.042], [5.735, 2.324, 17.117], [1.318, 10.078, 13.817], [9.411, 4.677, 12.823], [0.628, 2.552, 11.674], [3.707, 6.498, 16.46], [6.816, 6.962, 14.98], [6.322, 8.007, 12.834], [1.75, 5.723, 16.788]]}, "run_times": ["melt and quench of 2 cells with the learned potential PET-MAD, 64 runs (161 atoms): 2,203 to 5,291 s each on 4 vCPUs (AMD EPYC, Intel Xeon).", "r²SCAN relaxation, 128 runs (161 atoms): 107 to 1,640 s each on 16 vCPUs (AMD EPYC, Intel Xeon).", "HSE06 single point, 4 runs (161 atoms): 355 to 599 s each on 16 vCPUs (AMD EPYC)."]}